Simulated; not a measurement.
{"formula": "BeSnN2", "space_group": "I-42d", "property": "electronic permittivity and Born charges", "method": {"name": "HSE06 perturbation theory, with the ions held, on the structure from r²SCAN", "program": "dft", "known_error": "In our tests of HSE06 on 19 crystals without moments, the electronic permittivity was typically 2% from the measured one, and at worst 35% too low."}, "notes": ["The indices and the reflectance, at normal incidence, hold well below the gap and above the vibrations, and the polarisability is by Clausius and Mossotti's relation. A single permittivity is a mean over directions, and the single index and the reflectance follow from the mean electronic permittivity. The principal indices are listed lowest first, and the birefringence is their spread.", "Tensors have x along a and y in the plane of a and b, and a Born tensor is that of the atom at its site's listed position, with a row for each direction of the field.", "The structure's stability wasn't tested in HSE06.", "The values leave out spin–orbit coupling.", "The remaining notes are on the crystal's structure and ground state.", "The gap in r²SCAN is typically 20 to 30% too narrow, by our tests."], "caution": "Some of these results are doubtful; see the notes after them.", "values": {"electronic_permittivity": 5.79, "refractive_index": 2.41, "principal_refractive_indices": [2.38, 2.418, 2.418], "birefringence": 0.038, "reflectance_below_the_gap": 0.17, "electronic_polarisability_Å3_per_formula_unit": 6.46, "electronic_permittivity_tensor": [[5.85, 0, 0], [0, 5.85, 0], [0, 0, 5.66]], "born_charges_e": [{"site": "Be", "mean": 1.83, "tensor": [[1.85, 0.41, 0], [-0.41, 1.85, 0], [0, 0, 1.81]]}, {"site": "Sn", "mean": 3.33, "tensor": [[3.22, -0.42, 0], [0.42, 3.22, 0], [0, 0, 3.55]]}, {"site": "N", "mean": -2.58, "tensor": [[-2.45, 0, 0], [0, -2.62, -0.09], [0, -0.1, -2.68]]}]}, "structure": {"cell": {"a": 4.433, "c": 8.963}, "sites": [["Be", "4a", 0, 0, 0], ["Sn", "4b", 0, 0, 0.5], ["N", "8d", 0.1978, 0.25, 0.125]], "relaxed_in": "r²SCAN", "starting_structure": "a calculated one from the Open Quantum Materials Database"}, "ground_state": {"method": "r²SCAN", "program": "dft", "energy_above_hull_meV_per_atom": 85, "magnetic_order": "none"}, "notes_on_the_results": {"notes": ["Those differ slightly, which adds to the error of any difference between the runs, and can by itself fail a check.", "The field's first k-mesh was too coarse, so HSE06's response is from a finer one.", "The remaining notes are on the crystal's structure and ground state.", "Another structure of this formula, one built by analogy with a form of BeSiN₂, in space group Pna2_1, lies 28 meV per atom below the crystal."]}, "run_times": {"this_property": ["HSE06 single point (8 atoms, 75 k-points): 8 s on 16 vCPUs (Intel Xeon).", "HSE06 DFPT permittivity and Born charges with their ground state (8 atoms, 75 k-points): 3.1 min on 16 vCPUs (Intel Xeon).", "HSE06 DFPT permittivity and Born charges with their ground state (8 atoms, 245 k-points, further k-points of its own for the field's response): 69 s on 16 vCPUs (Intel Xeon).", "Together these used 71 vCPU-minutes."]}}